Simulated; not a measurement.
{"formula": "K2Pu3O8(TeO3)2", "space_group": "P-1", "property": "effective masses", "method": {"name": "r²SCAN without spin–orbit coupling or phonons, as the bare bands' conductivity masses, averaged over each edge's carriers at 300 K", "program": "The DFT code and BoltzTraP2 26.3.1"}, "notes": ["A carrier's mass is the harmonic mean over directions.", "The distance to the next band is the least at one k-point, among the states within 0.1 eV of the edge.", "A density-of-states mass is that of one band with both spins which would hold as many carriers.", "The moments are held in their order, which a real crystal may have lost at 300 K. Another order, even of nearly the same energy, can halve or double a heavy mass.", "Values are capped at 50 mₑ. A heavier mass is only rough, and the interpolation's noise can make it far too light.", "In reality an actinide's 5f bands are much changed by spin–orbit coupling and by correlation, which are left out, so the figures for any edge that is made of them are only a rough guide.", "Coordinates of k are in the reciprocal axes of the conventional cell.", "The remaining notes are on the crystal's structure and ground state.", "A partly filled 5f shell has several states in r²SCAN, and a calculation can end in one that is up to 0.1 eV per atom above the lowest, with another gap and another ranking of the magnetic orders.", "r²SCAN puts the filled 5f levels of plutonium too high and the empty ones too low, so the real gap may be much wider than r²SCAN's, as it was by 1.5 to 2 eV in our tests of three dioxides.", "With spin–orbit coupling a gap in r²SCAN is usually too narrow, so it needn't be nearer the real one than the gap without.", "r²SCAN can choose the wrong magnetic order, or give one to a crystal that really has none."], "caution": "Some of these results are doubtful; see the notes after them.", "structure": {"cell": {"a": 6.962, "b": 6.787, "c": 8.06, "alpha": 102.81, "beta": 100.9, "gamma": 100.39}, "sites": [["K", "2i", 0.2917, 0.6013, 0.1679], ["Pu", "1a", 0, 0, 0], ["Pu", "2i", 0.3991, 0.8319, 0.7696], ["Te", "2i", 0.1537, 0.3135, 0.4745], ["O", "2i", 0.0343, 0.2243, 0.9169], ["O", "2i", 0.038, 0.7875, 0.7417], ["O", "2i", 0.1954, 0.599, 0.4892], ["O", "2i", 0.3172, 0.994, 0.0252], ["O", "2i", 0.3595, 0.2692, 0.363], ["O", "2i", 0.3996, 0.0514, 0.6842], ["O", "2i", 0.3917, 0.606, 0.8493]], "relaxed_in": "r²SCAN", "starting_structure": "a guess, made by putting other elements into another crystal's structure, and relaxing or resizing it with learned potentials"}, "values": {"electron_mass_mₑ": 22, "electron_masses_by_direction_mₑ": {"at 2° from a": 9.6, "at 15° from [011]": 31, "at 10° from [01−1]": "over 50"}, "electron_density_of_states_mass_mₑ": 14, "effective_density_of_conduction_states_at_300_K_per_cm3": 1.3e+21, "conduction_bottom_at": "zone-boundary point k = (0, 0.5, 0)", "distance_to_the_next_conduction_band_of_its_spin_eV": 0.0, "distance_to_the_conduction_bottom_of_the_other_spin_eV": 0.38, "hole_mass_mₑ": 4.7, "hole_masses_by_direction_mₑ": {"along a": 1.6, "at 18° from [011]": "over 50", "at 5° from [01−1]": "over 50"}, "hole_density_of_states_mass_mₑ": 6.2, "effective_density_of_valence_states_at_300_K_per_cm3": 3.8e+20, "valence_top_at": "Γ", "distance_to_the_next_valence_band_of_its_spin_eV": 0.18, "distance_to_the_valence_top_of_the_other_spin_eV": 0.56}, "ground_state": {"method": "r²SCAN", "program": "dft", "energy_above_hull_meV_per_atom": 20, "magnetic_order": "ferromagnetic", "kind_of_order_is_decided_in_this_method": false}, "notes_on_the_results": {"notes": ["Electrons, whose edge lies at the zone-boundary point k = (0, 0.5, 0): 9.63 mₑ at 2° from a, 30.7 at 15° from [011] and 1800 at 10° from [01−1], with a harmonic mean of 21.9. Their density-of-states mass, that of one band with both spins which would hold as many carriers as all their valleys do, is 14.0 mₑ. At the edge's own wavevector, the next band of its spin lies 0.04 eV higher. Among the states within 0.1 eV of the edge, that vertical distance falls to zero. The other spin's edge lies about 0.38 eV higher.", "Holes, whose edge lies at Γ: 1.58 mₑ along a, 250 at 18° from [011] and 770 at 5° from [01−1], with a harmonic mean of 4.70. Their density-of-states mass, that of one band with both spins which would hold as many carriers as all their valleys do, is 6.15 mₑ. At the edge's own wavevector, the next band of its spin lies 0.38 eV lower. Among the states within 0.1 eV of the edge, that vertical distance falls to about 0.18 eV. The other spin's edge lies about 0.56 eV lower.", "HSE06 puts the conduction bottom at zone-boundary point k = (0.5, 0, −0.5), so the electrons' masses may differ from these.", "The gap of these bands, 1.05 eV, is well under HSE06's, 2.69, so their edges may be other states than the real ones, or have other shapes.", "The remaining notes are on the crystal's structure and ground state.", "The ground state's moments on plutonium are the spins alone, without the orbital moments that spin–orbit coupling brings. The real moments on plutonium, and their order, may be quite different, or they may vanish.", "The magnetic order is undecided, since the lowest states are too close to rank with confidence."], "on_the_method": {"known_error": "We have no test on magnets or on bands as narrow as its electrons' and holes', whose masses depend strongly on the functional, and whose real carriers often hop as small polarons."}}, "run_times": {"this_property": ["r²SCAN single point with band energies, 5 runs (21 atoms, 144 k-points, spin-polarised): from 97 s (bands at 1 k-point) to 4.4 min (bands at 320 k-points) on 16 vCPUs, summing to 14 min.", "BoltzTraP2, band interpolation and Boltzmann transport (21 atoms, 10 bands, 357 irreducible k-points): 5 s on 4 vCPUs (Intel Xeon).", "Together these used 3.8 vCPU-hours."]}}